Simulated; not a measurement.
{"formula": "Ca2In2O5", "space_group": "Pnma", "property": "band gap", "method": {"name": "HSE06, without phonons or spin–orbit coupling, but for the values that name the coupling", "program": "dft", "known_error": "In our tests on 31 oxides and halides of Zn, Cd, Ga, In, Ge, Sn or Sb, HSE06's gap was nearly always narrower than the measured one, by 0.55 eV on average."}, "caution": "The crystal's structure or ground state is in some doubt; see the notes after the results.", "values": {"band_gap_eV": 2.68, "gap_type": "direct", "valence_top_at": "Γ", "conduction_bottom_at": "Γ", "least_direct_gap_eV": 2.68, "band_gap_with_spin_orbit_eV": 2.68}, "structure": {"cell": {"a": 5.847, "b": 15.05, "c": 5.807}, "sites": [["Ca", "8d", 0.0603, 0.1105, 0.4831], ["In", "4a", 0, 0, 0], ["In", "4c", 0.0748, 0.25, 0.9545], ["O", "4c", 0.4273, 0.25, 0.8801], ["O", "8d", 0.054, 0.6399, 0.8888], ["O", "8d", 0.1995, 0.5298, 0.3038]], "relaxed_in": "r²SCAN", "starting_structure": "a calculated one from the Materials Project"}, "ground_state": {"method": "r²SCAN", "program": "dft", "energy_above_hull_meV_per_atom": 70, "band_gap_eV": 1.84, "magnetic_order": "none"}, "notes_on_the_results": {"notes": ["Spin–orbit coupling doesn't change the gap in r²SCAN on this structure, and so is taken not to change HSE06's.", "The remaining notes are on the crystal's structure and ground state.", "Learned potentials relaxed some other structures of this formula and put them higher, and DFT didn't calculate them, so one may still be lower."]}, "run_times": {"this_property": ["HSE06 single point with band energies (36 atoms, 18 k-points, bands at 2 k-points): 35 s on 16 vCPUs (AMD EPYC).", "r²SCAN+SOC single point with band energies (36 atoms, 18 k-points, with a search for the band edges over many further k-points): 56 s on 16 vCPUs (AMD EPYC).", "Together these used 24 vCPU-minutes.", "Of these, the runs added for a study of the band edges with spin–orbit coupling (methods run: r²SCAN+SOC) used 15 vCPU-minutes.", "A calculation may also rest on runs that weren't added for it."]}}